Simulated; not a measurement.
{"property": "binding of a point defect to a dislocation", "host": "GaN", "host_structure": "wurtzite", "dislocation": "threading screw (c-type) dislocation", "burgers_vector": "[0001], 5.18 Å long", "line": "[0001]", "form": "a bonding that the learned potential proposed", "defect": "Na in place of Ga", "series": ["Substitutes for Ga, and its vacancy, at the threading screw (c-type) dislocation in GaN, by defect", "Na in place of Ga at the dislocations of GaN, by dislocation"], "definition": "The defect's energy in the perfect crystal less that at its best place found at the core, each over the same cell without it, so that a positive value means attraction. The defect is defined by the atoms added and removed, and may take any shape. The main value has the Fermi level at the middle of each method's own gap, and on each side the charge that HSE06 makes stable there, among those found. The cores' own bands keep their filling.", "cell": "A periodic cell of 672 atoms, 10.4 Å long along the line, has two straight dislocations of opposite sign. Each lies 18 Å from the nearest other, and the cell was strained to cancel its mean stress, except along the line. One dislocation takes the defect.", "method": "Plane-wave PAW DFT in our DFT code, at 0 K, with no vibrations or spin–orbit coupling. Every run has a cutoff of 330 eV (the middle of its fade, and below the program's default for many elements) and Gaussian smearing of 0.01 eV. r²SCAN relaxed the structures, at its own lattice. The values in HSE06 and a dielectric-dependent r²SCAN hybrid (18.4% exact exchange, which is 1/ε∞ in r²SCAN) are single points on those. Each supercell's energy follows our DFT code's search for lower electronic states, magnetic ones included. The reference is a perfect supercell of 672 atoms with the same length along the line. Forces are under 0.02 eV/Å, at the k-point (¼, ¼, ¼). Charged cells have Kumagai and Oba's correction, with r²SCAN's static permittivity (a mean of 9.9), and the two cells are aligned by the potential at the atoms farthest from the cores. A charge counts only where our own test finds its carriers bound to the defect, and not spread through the cell or along a core. A carrier that only a hybrid's own relaxation would trap is missed.", "search": "At the core the learned potential PET-MAD made 62 relaxations, from unlike sites and from random leaps. At each charge of the main search another learned potential relaxed 42 starts. DFT relaxed 19 structures: the lowest of those and some sites picked for their strain or bonding, and at other charges its own lowest and some with a bond opened. The perfect crystal was searched likewise, with 7 in DFT.", "known_errors": "This kind of calculation missed its small check against measurements. In Si, r²SCAN binds neutral O 44% and neutral B 90% more strongly than measured, and neutral Au 53% more weakly, though measurements average over sites. A weaker check of sites, mostly against images of nitride alloys, passed with 9 of 10: in eight cases in GaN, AlN and diamond (four from one experiment) r²SCAN puts the solute on the observed side of the core, as its size alone would, and in GaN it picks the dislocation that gathers more Al, but not the one that gathers more Mg. Binding energies in other hosts, and the charge levels, are unchecked. In 15 repeats, a cell with 1.8 times the atoms changed r²SCAN's binding by 0.025 eV (3%) on average, and by up to 0.08 eV (20%) for a charged dopant in GaAs. In 5, a longer line changed it by 0.016 eV (1%) on average. In 29 random cases, two searches from different seeds, one twice as wide and neither with exchanges of atoms, gave main values within 0.05 eV in 25. For a vacancy and an interstitial in SiC they differed by 0.6 and 0.7 eV (19 and 66%). In 6 cases the energy at some charge differed by over 0.1 eV, so the other charges and the levels are less sure. On 67 bindings in 14 semiconductors, r²SCAN in VASP differed by 0.024 eV (2%) on average, and at most by 0.18 eV (43%), for Cu in InP. That leaves out five in which VASP ended in another spin state, and those in which it gave no value. In 58 tests of r²SCAN, PBEsol and RPBE on small cells, these settings gave forces within 0.5% of those at 600 eV with the default cores.", "charge": {"at_the_core": 1, "in_the_perfect_crystal": -2}, "binding_energy_eV": {"r²SCAN": 2.96, "HSE06": 3.43, "dielectric-dependent r²SCAN hybrid": 3.36}, "agreement": "All find attraction. They span 0.47 eV, or 14% of their mean size.", "by_charge": {"+2": {"r²SCAN at the core": "leaves holes in a band", "r²SCAN in the perfect crystal": "leaves holes in a band"}, "+1": {"r²SCAN at the core": "4 N + 2 Ga at 2.12–2.52 Å, 1.0 μB", "r²SCAN in the perfect crystal": "4 N at 2.22–2.25 Å, 3.0 μB", "binding_eV": {"r²SCAN": 5.08, "HSE06": 5.7}}, "0": {"r²SCAN at the core": "4 N + 2 Ga at 2.15–2.67 Å, 0.0 μB", "r²SCAN in the perfect crystal": "4 N at 2.20–2.22 Å, 2.0 μB", "binding_eV": {"r²SCAN": 3.88, "HSE06": 4.33}}, "−1": {"r²SCAN at the core": "4 N + 2 Ga at 2.21–2.65 Å, 1.0 μB", "r²SCAN in the perfect crystal": "4 N at 2.21 Å, 1.0 μB", "binding_eV": {"r²SCAN": 2.8, "HSE06": 3.02}}, "−2": {"r²SCAN at the core": "4 N + 2 Ga at 2.24–2.66 Å, 0.0 μB", "r²SCAN in the perfect crystal": "4 N at 2.20–2.21 Å, 0.0 μB", "binding_eV": {"r²SCAN": 1.86, "HSE06": 1.9}}}, "charge_levels": {"about": "Transitions between the charges that count, in eV above the perfect crystal's valence edge, so with no shallow, hydrogen-like ones. HSE06 has only the charges that r²SCAN makes stable in or near its gap, at the core or in the crystal. The core's are given only within the window in which the clean core stays neutral, as judged by the clean array's bands and by opening a bond to trap two carriers, with like trials of one.", "r²SCAN": {"crystal's_gap": 2.37, "in_the_perfect_crystal": {"+1/0": 0.12, "0/−1": 0.51, "−1/−2": 0.82}, "window": [1.02, 2.25], "at_the_core": {"+1/0": 1.31, "0/−1": 1.58, "−1/−2": 1.76}, "binding_eV_with_the_Fermi_level_at_the_window's_ends": [3.46, 1.86]}, "HSE06": {"crystal's_gap": 3.21, "in_the_perfect_crystal": {"+1/0": 0.51, "0/−1": 0.97, "−1/−2": 1.07}, "window": [1.36, 3.07], "at_the_core": {"+1/0": 1.88, "0/−2": 2.24}, "binding_eV_with_the_Fermi_level_at_the_window's_ends": [4.17, 1.9]}}, "by_place": {"about": "r²SCAN's binding at each unlike place that it relaxed, with the charge 0 there and in the perfect crystal. It leaves out 1 where the defect didn't hold that charge or the other dislocation changed, which may be lower.", "columns": ["x from the core's middle (Å)", "y", "the clean site's volume (% over the crystal's)", "nearest atoms", "binding (eV)"], "rows": [[0.2, -1.1, 9.0, "4 N + 2 Ga at 2.15–2.67 Å, with 0 μB, for 2 in the crystal", 3.88], [-1.4, 0.8, 7.6, "4 N + 2 Ga at 2.15–2.54 Å, with 0 μB, for 2 in the crystal", 3.83], [2.0, 1.7, 2.4, "4 N + 2 Ga at 2.20–2.66 Å, with 0 μB, for 2 in the crystal", 3.56], [1.7, 0.2, -2.9, "4 N + 2 Ga at 2.15–2.65 Å, with 0 μB, for 2 in the crystal", 3.12], [1.9, -3.5, -3.5, "4 N at 2.16–2.21 Å, with 0 μB, for 2 in the crystal", 1.26]]}, "structures_in_r²SCAN": {"about": "Of the main states. Atoms are given in Å from the guest, with z along the line, and at the core y normal to {1-100}. The crystal's nearest neighbours are 1.95 Å apart. A Löwdin charge depends on its basis, and suits only a comparison of the two places.", "clean_core": {"period_ang": 5.18, "in_5.18_ang_of_line": {"rings_of_3_4_5_or_7_atoms": {"4": 2, "7": 12}, "atoms_without_their_four_usual_neighbours": {"Ga bonded to 1 Ga and 3 N": 2, "N bonded to 3 Ga and 1 N": 2}}, "shortest_and_longest_bonds_ang": {"Ga–N": [1.88, 2.18], "Ga–Ga": [2.25, 2.25], "N–N": [1.48, 1.48]}, "least_and_greatest_bond_angle_deg": [73, 135]}, "at_the_core": {"ang_from_the_core's_middle": 1.8, "clean_site's_Voronoi_volume_percent_over_the_crystal's": 7.6, "clean_site's_neighbours": {"Ga": 1, "N": 3}, "electron's_potential_energy_at_the_clean_site_over_the_far_atoms'_eV": 0.17, "nearest_atoms": "4 N + 2 Ga at 2.12–2.52 Å", "ang_off_its_site": 0.5, "host_atoms_that_moved_over_0.3_bonds": 1, "Lowdin_charge_e": 0.84, "moment_added_to_the_cell_muB": 1.0, "guest's_Hirshfeld_moment_muB": 0.01, "charge_correction_eV": 0.05, "atoms": ["Na 0.00 0.00 0.00", "N 0.12 1.69 -1.28", "N -1.45 -1.60 -0.11", "N 0.39 -0.78 2.19", "N 1.14 -1.57 1.41", "Ga 1.81 -1.68 -0.47", "Ga 0.23 1.24 2.18", "Ga -1.38 2.36 -0.35", "Ga -1.37 -1.46 -2.02", "N 1.69 2.17 0.99", "Ga -2.94 -0.55 0.32", "N -1.37 2.15 1.63", "N 0.25 -0.56 -3.01", "Ga 1.80 2.34 -0.99", "N 1.47 -1.21 -2.53", "N -2.97 1.28 -0.63", "Ga 0.19 1.43 -3.08", "N 3.36 -0.56 -0.12"]}, "in_the_perfect_crystal": {"nearest_atoms": "4 N at 2.20–2.21 Å", "ang_off_its_site": 0.06, "host_atoms_that_moved_over_0.3_bonds": 0, "Lowdin_charge_e": 0.8, "moment_added_to_the_cell_muB": 0.0, "charge_correction_eV": 0.22, "atoms": ["Na 0.00 0.00 0.00", "N 1.81 -1.05 -0.68", "N 0.00 2.09 -0.68", "N -1.81 -1.05 -0.68", "N 0.00 0.00 2.21", "Ga 1.61 -0.93 -2.54", "Ga -1.61 -0.93 -2.54", "Ga 0.00 1.86 -2.54", "N 0.00 0.00 -3.18", "Ga 1.61 -2.75 0.04", "Ga -1.61 -2.75 0.04", "Ga 3.19 -0.02 0.04", "Ga -3.19 -0.02 0.04", "Ga 1.58 2.77 0.04", "Ga -1.58 2.77 0.04", "Ga 1.57 -0.91 2.65", "Ga -1.57 -0.91 2.65", "Ga 0.00 1.82 2.64"]}}, "run_times": ["r²SCAN relaxation of the host alone in the dipole's cell, with a search for lower electronic states, in our DFT code (672 atoms): 733 s on 32 vCPUs (AMD EPYC).", "a search of a defect's sites and shapes, with the learned potential PET-MAD, 2 runs (672 atoms): 238 to 264 s each on 16 vCPUs (AMD EPYC, Intel Xeon).", "r²SCAN relaxation of the defect in the dipole's cell, with a search for lower electronic states, in our DFT code, 19 runs (672 atoms): 40 to 453 s each on one H100.", "relaxations with a learned potential, and not DFT, 10 runs (672 atoms): 6 to 16 s each on one shared H100.", "r²SCAN relaxation of the host after the guest has left, in the dipole's cell, with a search for lower electronic states, in our DFT code (672 atoms): 47 s on one H100.", "HSE06 single point of the defect in the dipole's cell, with a search for lower electronic states, in our DFT code, 4 runs (672 atoms): 85 to 117 s each on one H100.", "HSE06 single point of the host alone in the dipole's cell, with a search for lower electronic states, in our DFT code (672 atoms): 83 s on one H200.", "r²SCAN relaxation of carriers that the clean core traps, in the dipole's cell, with a search for lower electronic states, in our DFT code, 8 runs (672 atoms): 875 to 9,835 s each on 32 vCPUs (AMD EPYC, AMD EPYC 9755, Intel Xeon).", "HSE06 single point of carriers that the clean core traps, in the dipole's cell, with a search for lower electronic states, in our DFT code (672 atoms): 83 s on one H200.", "HSE06 single point of carriers that the clean core traps, in the dipole's cell, with a search for lower electronic states, in our DFT code, which lacked memory, which ended unfinished, 2 runs: 1,740 to 2,451 s each on 60 vCPUs (AMD EPYC).", "HSE06 single point of carriers that the clean core traps, in the dipole's cell, with a search for lower electronic states, in our DFT code, 2 runs (672 atoms): 4,085 to 4,305 s each on 32 vCPUs (Intel Xeon).", "dielectric-dependent r²SCAN hybrid single point of the defect in the dipole's cell, with a search for lower electronic states, in our DFT code (672 atoms): 110 s on one H100.", "dielectric-dependent r²SCAN hybrid single point of the host alone in the dipole's cell, with a search for lower electronic states, in our DFT code (672 atoms): 111 s on one H100.", "r²SCAN relaxation of the host alone in the perfect supercell, with a search for lower electronic states, in our DFT code (672 atoms): 531 s on 32 vCPUs (AMD EPYC).", "r²SCAN relaxation of the defect in the perfect supercell, with a search for lower electronic states, in our DFT code, 7 runs (672 atoms): 42 to 324 s each on one H100.", "HSE06 single point of the defect in the perfect supercell, with a search for lower electronic states, in our DFT code, 4 runs (672 atoms): 85 to 229 s each on one H100.", "HSE06 single point of the host alone in the perfect supercell, with a search for lower electronic states, in our DFT code (672 atoms): 81 s on one H100.", "dielectric-dependent r²SCAN hybrid single point of the defect in the perfect supercell, with a search for lower electronic states, in our DFT code (672 atoms): 106 s on one H100.", "dielectric-dependent r²SCAN hybrid single point of the host alone in the perfect supercell, with a search for lower electronic states, in our DFT code (672 atoms): 99 s on one H200."]}